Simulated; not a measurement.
{"formula": "Y4ScRu5", "space_group": "P4/mmm", "property": "Mössbauer parameters", "of": {"nucleus": "99Ru"}, "method": {"name": "r²SCAN", "program": "dft", "known_error": "In our tests its isomer shifts missed 11 measured ones by 0.06 mm/s on average, of a range of 1.9."}, "notes": ["The parameters are for atoms at rest. Velocities are for the γ ray of 89.4 keV. The coupling is eQVzz, for the excited level's tabulated quadrupole moment Q of +231 mb (Stone, IAEA, INDC(NDS)-0833, 2021). A site's number counts its element's sites in the structure's order.", "The isomer shift is against Ru metal, from the density at the nucleus by a straight line that is fitted to the measured shifts of 11 sites. Four of those are complex ions, which we calculated in salts of our own choice. We haven't compared this nucleus's calculated couplings with measured ones."], "values": {"sites": {"Ru1": {"isomer_shift_mm_per_s": -0.19, "quadrupole_coupling_mm_per_s": 0.1, "Vzz_1e21_V_per_m2": 1.33, "asymmetry": 0, "Vzz_axis": "along c"}, "Ru2": {"isomer_shift_mm_per_s": -0.2, "quadrupole_coupling_mm_per_s": -0.1, "Vzz_1e21_V_per_m2": -1.24, "asymmetry": 0, "Vzz_axis": "along c (towards a neighbouring Ru)"}, "Ru3": {"isomer_shift_mm_per_s": -0.18, "quadrupole_coupling_mm_per_s": 0.09, "Vzz_1e21_V_per_m2": 1.16, "asymmetry": 0, "Vzz_axis": "along c"}}, "mean_isomer_shift_mm_per_s": -0.19}, "structure": {"cell": {"a": 3.35, "c": 16.801}, "sites": [["Y", "2g", 0, 0, 0.1944], ["Y", "2g", 0, 0, 0.3981], ["Sc", "1a", 0, 0, 0], ["Ru", "1d", 0.5, 0.5, 0.5], ["Ru", "2h", 0.5, 0.5, 0.091], ["Ru", "2h", 0.5, 0.5, 0.2961]], "relaxed_in": "r²SCAN", "starting_structure": "a calculated one from the Alexandria database"}, "ground_state": {"method": "r²SCAN", "program": "dft", "energy_above_hull_meV_per_atom": 46, "magnetic_order": "none"}, "notes_on_the_results": {"notes": ["At Ru1, a coarser mesh of k-points changes the quadrupole coupling by 0.01 mm/s.", "At Ru2, a coarser mesh of k-points changes the quadrupole coupling by 0.01 mm/s.", "At Ru3, a coarser mesh of k-points changes the quadrupole coupling by 0.01 mm/s.", "By Löwdin's projections, Ru1's d orbitals hold 7.58 electrons, and dxy + dx²−y² − (dxz + dyz)/2 − dz² is −0.01, with z along the axis of Vzz; Ru2's d orbitals hold 7.59 electrons, and dxy + dx²−y² − (dxz + dyz)/2 − dz² is −0.01, with z along the axis of Vzz; Ru3's d orbitals hold 7.58 electrons, and dxy + dx²−y² − (dxz + dyz)/2 − dz² is 0.00, with z along the axis of Vzz. These counts move charge from anions to cations, so they compare only between sites with like neighbours, and to about 0.03 electron. A positive imbalance makes Vzz more positive, but uneven p orbitals, which aren't counted, often outweigh it."]}, "run_times": {"this_property": ["r²SCAN single point with electric field gradients (10 atoms, 2,166 k-points): 23 s on 16 vCPUs (AMD EPYC).", "r²SCAN single point with electric field gradients (10 atoms, 968 k-points): 53 s on 4 vCPUs (AMD EPYC).", "r²SCAN single point (10 atoms, 484 k-points): 34 s on 4 vCPUs (AMD EPYC).", "Together these used 12 vCPU-minutes."]}}